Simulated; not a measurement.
{"formula": "NiIr2S4", "space_group": "Fd-3m", "property": "orbital make-up of the electronic states", "method": {"name": "r²SCAN, with Löwdin's projections of the states", "program": "our DFT code", "known_error": "In our tests on 61 crystals, our DFT code and VASP agreed within 0.05 eV on a centre and 1 point on a share nine times in ten, but another choice of orbitals often changes a share by 10 to 60% of itself, and typically moves a centre by 0.1 eV, or by 0.3 for an early metal's d and 0.7 for a metal's p."}, "notes": ["Our DFT code projects the states on free atoms' orbitals, made orthogonal by Löwdin's method, and our own script averages over energy, so counts and shares are approximate.", "A shell's centre is the mean energy of the middle 80% of its filled states, over all its element's atoms, and its marks are the means around their 10% and 90% points. Its count includes its share of the bonds, so a formally empty shell has one too.", "Energies are from the Fermi level, and states are counted down to −12 eV, or −17 for S 3p. A shell may have gaps between its marks, so its centre is a mean and needn't be a level. Weight in a distant band can pull a mark far out, and the centre too.", "Densities of states are of both spins, and are converged to about 5%, except beside narrow peaks and in dips. Those at the Fermi level are averaged over about 0.1 eV, so beside a steep edge they take in its tail.", "The rest of the states lies in shells that aren't named, such as most elements' outer s, or in no orbital, as between the atoms. Most metals' empty p shells aren't projected on, so their neighbours' counts and shares take in part of that weight.", "These states are calculated without spin–orbit coupling, which would split Ir 5d.", "The remaining notes are on the crystal's structure and ground state.", "Without a U, r²SCAN can turn an insulating sulfide or selenide with moments into a metal, as r²SCAN did GaV₄S₈ in our tests, though most such metals had no gap in HSE06 either.", "r²SCAN can give a metal moments that are too large, or that the real one lacks, and can choose the wrong order."], "caution": "The crystal's structure or ground state is in some doubt; see the notes after the results.", "structure": {"origin_choice": 2, "cell": {"a": 9.769}, "sites": [["Ni", "8a", 0.125, 0.125, 0.125], ["Ir", "16d", 0.5, 0.5, 0.5], ["S", "32e", 0.2576, 0.2576, 0.2576]], "relaxed_in": "r²SCAN", "starting_structure": "a calculated one from the Open Quantum Materials Database"}, "values": {"filled_shells": {"Ni 3d": {"electrons_per_atom": 8.7, "centre_eV": -1.97, "lower_mark_eV": -4.2, "upper_mark_eV": -0.6}, "Ir 5d": {"electrons_per_atom": 7.6, "centre_eV": -3.13, "lower_mark_eV": -6.3, "upper_mark_eV": -0.9}, "S 3p": {"electrons_per_atom": 4.4, "centre_eV": -4.71, "lower_mark_eV": -7.0, "upper_mark_eV": -1.3}}, "states_at_the_fermi_level_per_eV_per_atom": 0.44, "mean_states_per_eV_per_atom_in_ranges_from_the_fermi_level": {"−1.5 to 0 eV": 0.9, "−0.3 to 0 eV": 0.59, "0 to 0.3 eV": 0.47, "0 to 1.5 eV": 0.19}, "shares_at_the_fermi_level_percent": {"Ni 3d": 36, "S 3p": 31, "Ir 5d": 26, "the rest": 6}, "states_at_the_fermi_level_per_eV_per_atom_of_its_element": {"Ni 3d": 1.1, "Ir 5d": 0.41, "S 3p": 0.24}}, "ground_state": {"method": "r²SCAN", "program": "our DFT code", "energy_above_hull_meV_per_atom": 18, "magnetic_order": "antiferromagnetic"}, "notes_on_the_results": {"notes": ["Within 1.5 eV of the Fermi level the density of states, per eV and atom and averaged over about 0.1 eV, is highest (1.65) at −1.40 eV. It stays above half of that from −2.58 to −0.93 eV, which reaches beyond those 1.5 eV. Unaveraged, it is under 0.002, as in a gap or a very light band, from about +0.47 to +1.47 eV.", "The remaining notes are on the crystal's structure and ground state.", "In its magnetic order, a distortion strains the crystal by up to 0.4% and shifts atoms by up to 0.02 Å, which is averaged out in the structure that is given."]}, "run_times": {"this_property": ["Our DFT code, r²SCAN single point with density of states (28 atoms, 6×6×6 k-mesh, 11×11×11 k-mesh for the density of states, spin-polarised): 2.1 min on 16 vCPUs (AMD EPYC)."]}}